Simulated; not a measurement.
{"formula": "Tl3USn2Se6", "space_group": "C2/m", "property": "Bader charges", "method": {"name": "r²SCAN+rVV10, with Bader's analysis of the density", "program": "our DFT code", "known_error": "In our tests on over 100 crystals, our DFT code's and VASP's mean charges of an element differed by 0.01 e in the median, and by about 0.3 e at most, in perchlorates, where our DFT code's match a calculation with all the electrons."}, "notes": ["A Bader charge is not an oxidation state: in a salt it's usually smaller, and in an alloy it also counts how the atoms share the space.", "Our own script averages the atoms' charges, and gives any maximum of the density on a bond between two like atoms of a non-metal or metalloid to those atoms.", "The values leave out spin–orbit coupling.", "The remaining notes are on the crystal's structure and ground state.", "A partly filled 5f shell has several states in r²SCAN, and a calculation can end in one that is up to 0.1 eV per atom above the lowest, with another gap and another ranking of the magnetic orders.", "The ground state's moments on uranium are the spins alone, without the orbital moments that spin–orbit coupling brings. The real moments on uranium, and their order, may be quite different, or they may vanish.", "r²SCAN puts the filled 5f levels of uranium too high and the empty ones too low, so the real gap may be much wider than r²SCAN's.", "r²SCAN+rVV10 can choose the wrong magnetic order, or give one to a crystal that really has none."], "caution": "The crystal's structure or ground state is in some doubt; see the notes after the results.", "structure": {"cell": {"a": 7.428, "b": 12.747, "c": 7.806, "beta": 108.03}, "sites": [["Tl", "2a", 0, 0, 0], ["Tl", "4g", 0, 0.3281, 0], ["U", "2d", 0, 0.5, 0.5], ["Sn", "4h", 0, 0.1663, 0.5], ["Se", "4i", 0.2625, 0, 0.7151], ["Se", "8j", 0.2232, 0.3441, 0.7053]], "relaxed_in": "r²SCAN+rVV10", "starting_structure": "a calculated one from the Alexandria database"}, "values": {"mean_charges_e": {"Tl": 0.55, "U": 1.94, "Sn": 0.97, "Se": -0.92}, "mean_basin_volumes_Å3": {"Tl": 31.0, "U": 20.1, "Sn": 23.6, "Se": 31.8}}, "ground_state": {"method": "r²SCAN+rVV10", "program": "our DFT code", "energy_above_hull_meV_per_atom": 0, "magnetic_order": "antiferromagnetic"}, "notes_on_the_results": {"notes": ["The remaining notes are on the crystal's structure and ground state.", "The ground state's band edges weren't searched for again with spin–orbit coupling, so its gap with that may be too wide."]}, "run_times": {"this_property": ["Our DFT code, r²SCAN+rVV10 single point with Bader charges (24 atoms, 90 k-points, spin-polarised): 2.9 min on 16 vCPUs (Intel Xeon)."]}}